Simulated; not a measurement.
{"formula": "Zr5Pt3", "space_group": "P6_3/mcm", "property": "phonon spectrum", "method": {"name": "harmonic phonons by finite displacements in r²SCAN", "program": "The DFT code for the forces and phonopy 4.13 for the interpolation, with our own scripts for the force constants and sums", "known_error": "In our tests on crystals that r²SCAN makes metals without moments, the entropy at 298 K was typically 2% from the measured one and at worst 13% too low (13 crystals), the highest optical frequency at Γ, without any longitudinal shift, typically 4% and at worst 14% (14), and the zone's boundary wasn't tested."}, "notes": ["The force constants are from frozen waves at 4 distinct wavevectors, on a superlattice that is at least 10 Å across. The softest waves were calculated again with more k-points.", "The electrons are smeared by 0.15 eV, which weakens any anomaly that comes from the Fermi surface.", "The sums over the modes are given whether or not the crystal survives to each temperature, and leave out anharmonicity, thermal expansion and the electrons' part.", "The k-points can move a metal's low modes far: in our tests a denser mesh raised one by half in one metal, and made a large imaginary one real in another.", "An instability that the Fermi surface causes between the calculated wavevectors could be missed, as could a weak one to a uniform strain.", "The Debye temperature is that of a Debye spectrum with the same mean frequency, and can lie far from the usual one, which rests on the sound waves.", "The dispersion's lines are in the reciprocal axes of the conventional cell, and run from Γ up to the wave that doubles the primitive cell. A point with * is interpolated, which is least sure for the lowest branches, and can make a real mode imaginary.", "The values leave out spin–orbit coupling."], "caution": "Some of these results are doubtful; see the notes after them.", "structure": {"cell": {"a": 8.274, "c": 5.371}, "sites": [["Zr", "4d", "1/3", "2/3", 0], ["Zr", "6g", 0.2468, 0, 0.25], ["Pt", "6g", 0.6039, 0, 0.25]], "relaxed_in": "r²SCAN", "starting_structure": "a calculated one from the Materials Project"}, "values": {"has_imaginary_modes": null, "highest_frequency_cm-1": 264, "optical_frequencies_at_gamma_cm-1": [13, 13, 60, 76, 77, 77, 80, 80, 86, 88, 89, 91, 91, 91, 91, 95, 95, 100, 110, 110, 113, 113, 115, 115, 117, 118, 120, 127, 127, 136, 136, 139, 143, 145, 145, 163, 163, 177, 178, 178, 194, 211, 211, 255, 264], "frequencies_at_zone_boundary_cm-1": {"M": [25, 42, 42, 50, 52, 53, 66, 67, 72, 72, 75, 77, 80, 85, 89, 95, 98, 101, 102, 103, 105, 107, 107, 108, 109, 110, 113, 116, 118, 122, 124, 125, 139, 140, 141, 144, 147, 155, 163, 167, 168, 187, 188, 191, 193, 194, 259, 263], "L": [51, 51, 52, 52, 59, 59, 65, 65, 77, 77, 78, 78, 88, 88, 89, 89, 92, 92, 99, 99, 104, 104, 108, 108, 114, 114, 118, 118, 120, 120, 147, 147, 150, 150, 160, 160, 166, 166, 176, 176, 177, 177, 179, 179, 190, 190, 195, 195], "A": [53, 53, 54, 54, 54, 54, 64, 64, 64, 64, 83, 83, 87, 87, 87, 87, 91, 91, 109, 109, 109, 109, 116, 116, 116, 116, 121, 121, 126, 126, 126, 126, 128, 128, 161, 161, 163, 163, 163, 163, 183, 183, 189, 189, 202, 202, 202, 202]}, "dispersion_cm-1": {"(ζ, 0, 0)": {"ζ = 0": [0, 0, 0, 13, 13, 60, 76, 77, 77, 80, 80, 86, 88, 89, 91, 91, 91, 91, 95, 95, 100, 109, 109, 113, 113, 115, 115, 117, 118, 120, 127, 127, 136, 136, 139, 143, 145, 145, 163, 163, 177, 178, 178, 194, 211, 211, 255, 264], "ζ = 1/4*": [15, 25, 27, 31, 51, 63, 66, 70, 74, 74, 80, 81, 83, 87, 88, 93, 96, 98, 99, 99, 101, 105, 106, 110, 112, 116, 117, 118, 121, 121, 123, 124, 134, 136, 143, 146, 146, 150, 165, 166, 166, 180, 186, 193, 203, 205, 256, 264], "ζ = 1/2": [25, 42, 42, 50, 52, 53, 66, 67, 72, 72, 75, 77, 80, 85, 89, 95, 98, 101, 102, 103, 105, 107, 107, 108, 109, 110, 113, 116, 118, 122, 124, 125, 139, 140, 141, 144, 147, 155, 163, 167, 168, 187, 188, 191, 193, 194, 259, 263]}, "(ζ, ζ, 0)": {"ζ = 0": [0, 0, 0, 13, 13, 60, 76, 77, 77, 80, 80, 86, 88, 89, 91, 91, 91, 91, 95, 95, 100, 109, 109, 113, 113, 115, 115, 117, 118, 120, 127, 127, 136, 136, 139, 143, 145, 145, 163, 163, 177, 178, 178, 194, 211, 211, 255, 264], "ζ = 1/3*": [23, 50, 50, 50, 50, 56, 60, 60, 63, 77, 77, 77, 87, 92, 92, 94, 95, 99, 99, 103, 103, 107, 107, 111, 112, 112, 118, 118, 119, 119, 123, 123, 134, 136, 144, 144, 158, 158, 160, 168, 168, 183, 187, 187, 193, 196, 261, 261], "ζ = 1/2": [25, 42, 42, 50, 52, 53, 66, 67, 72, 72, 75, 77, 80, 85, 89, 95, 98, 101, 102, 103, 105, 107, 107, 108, 109, 110, 113, 116, 118, 122, 124, 125, 139, 140, 141, 144, 147, 155, 163, 167, 168, 187, 188, 191, 193, 194, 259, 263]}, "(0, 0, ζ)": {"ζ = 0": [0, 0, 0, 13, 13, 60, 76, 77, 77, 80, 80, 86, 88, 89, 91, 91, 91, 91, 95, 95, 100, 109, 109, 113, 113, 115, 115, 117, 118, 120, 127, 127, 136, 136, 139, 143, 145, 145, 163, 163, 177, 178, 178, 194, 211, 211, 255, 264], "ζ = 1/4*": [31, 31, 36, 36, 53, 67, 69, 69, 76, 81, 81, 85, 87, 87, 87, 87, 87, 90, 97, 101, 101, 103, 112, 112, 115, 115, 118, 118, 121, 121, 124, 132, 132, 136, 138, 151, 160, 160, 160, 160, 176, 184, 184, 188, 211, 211, 231, 238], "ζ = 1/2": [53, 53, 54, 54, 54, 54, 64, 64, 64, 64, 83, 83, 87, 87, 87, 87, 91, 91, 109, 109, 109, 109, 116, 116, 116, 116, 121, 121, 126, 126, 126, 126, 128, 128, 161, 161, 163, 163, 163, 163, 183, 183, 189, 189, 202, 202, 202, 202]}}, "density_of_states": {"bin_width_cm-1": 20, "percent_of_modes": [0, 3, 9, 11, 16, 19, 11, 8, 9, 9, 2, 1, 1, 0]}, "mean_frequency_cm-1": 118, "mean_frequency_by_element_cm-1": {"Zr": 139, "Pt": 83}, "debye_temperature_of_the_mean_frequency_K": 227, "widest_gap_cm-1": 0, "zero_point_energy_meV_per_atom": 22.0, "vibrational_free_energy_meV_per_atom": {"50 K": 21, "100 K": 15, "200 K": -12, "298 K": -50, "600 K": -210, "1000 K": -483}, "vibrational_entropy_J_per_K_mol_atoms": {"50 K": 6.4, "100 K": 17.3, "200 K": 32.3, "298 K": 41.8, "600 K": 58.9, "1000 K": 71.6}, "isochoric_heat_capacity_J_per_K_mol_atoms": {"50 K": 11.4, "100 K": 19.4, "200 K": 23.3, "298 K": 24.2, "600 K": 24.7, "1000 K": 24.9}, "isochoric_specific_heat_at_298_K_J_per_g_K": 0.186, "mean_on_site_force_constant_N_per_m": {"Zr": 116, "Pt": 89}, "rms_displacement_along_one_axis_at_298_K_Å": null, "rms_displacement_along_one_axis_at_0_K_Å": null, "rms_displacement_by_axis_at_298_K_Å": null}, "measured": ["Measured: Debye temperature 190 K (from the heat capacity, on a polycrystal)."], "ground_state": {"method": "r²SCAN", "program": "dft", "energy_above_hull_meV_per_atom": 16, "magnetic_order": "none"}, "notes_on_the_results": {"notes": ["The mode of 13 cm⁻¹ at Γ is within the calculation's noise of zero, and so might be imaginary.", "The zone's boundary is listed only where a wave doubles the cell. The softest mode there has 74% of its kinetic energy on Pt and 26% on Zr, and moves the atoms mostly along c. Pt moves furthest.", "The spectrum has no gap wider than 6 cm⁻¹.", "A mode at Γ or on the zone's boundary is too soft, beside the calculation's noise, to be sure of its frequency or that it's real, so the displacements are unsettled and may be far off, and the sums at 50 to 200 K are less sure than the rest."]}, "run_times": {"this_property": ["r²SCAN single point (16 atoms, 360 k-points): 37 s on 4 vCPUs (AMD EPYC).", "r²SCAN single point, 31 runs: from 19 s (16 atoms, 896 k-points) to 2.9 min (32 atoms, 180 k-points) on 16 vCPUs (AMD EPYC), summing to 63 min.", "phonopy, phonon spectrum and thermal properties from given force constants (16 atoms): 2 s on 4 vCPUs (AMD EPYC).", "phonopy, phonon density of states from given force constants (16 atoms): 2 s on 4 vCPUs (AMD EPYC).", "phonopy, phonon dispersion from given force constants (16 atoms): 3 s on 4 vCPUs (AMD EPYC).", "Together these used 17 vCPU-hours."]}}